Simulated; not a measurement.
{"film": "amorphous InGaZnO₄ (cooled at 3 K/ps)", "defect": "two H in an oxygen vacancy", "method": "Plane-wave PAW DFT in VASP 6.6.1, with the potentials In_d, Ga_d_GW, Zn, O and H, at 450 eV, in a periodic amorphous cell of about 72 metal atoms, made self-consistent at the one k-point (¼, ¼, ¼). Each run begins with a rough one in PBEsol, which in a charged cell gives a BRMIX warning, as it starts from neutral atoms. Every run is a single point at a structure that r²SCAN relaxed in our DFT code, in a cell that a learned potential had quenched. A defect's structure is a minimum from a search about one site. It needn't be the lowest there, nor its charge the stable one. The cell has one defect for about 100 O, and a uniform background cancels any charge. Its O are matched to the perfect film's by the least movement, which also names any vacant site, and a distance from the defect is from the nearest of that site and its H. r²SCAN and LAK are meta-GGAs, and HSE06 is a screened hybrid. A quadrupole coupling, as NMR sees it, is C_Q = eQV_zz/h, where V_zz is the largest principal value in size of the electric field gradient at the nucleus, with the atoms at rest and no spin. η is that tensor's asymmetry, from 0 to 1, and near 1 the sign of C_Q means little. Q is 2.85783 for ²H, −25.58 for ¹⁷O, 772 for ¹¹⁵In, 107 for ⁷¹Ga and 122 for ⁶⁷Zn, in mb (Pyykkö, Mol. Phys. 116, 1328, 2018), the last good to 8%. The cores are frozen, so their polarisation is left out. The atoms described are any H, any hydroxyl's O, the nearest metal to any H on metal and, where electrons are trapped, the nearby metal or pair of metals whose spheres gain most s electrons in r²SCAN. Beside an H, those must also match the metals that hold the electrons in our DFT code. If that leaves no O or no metal, the most changed one is added, which is that within 4 Å whose 1s level the defect moves most, up or down. In, Ga and Zn count as bonded to O within 2.65, 2.35 and 2.5 Å, and to H within 2.45, 2.2 and 2.25, and H to O within 1.3.", "film's_making": "The film is modelled by 8 cubic, periodic and stoichiometric cells of 168 atoms, with no surface and no hydrogen of their own. A learned potential cooled each from a melt, at 3 K/ps from 1,900 to 700 K, at no pressure. r²SCAN relaxed the cells to zero pressure, though a cube keeps a shear stress of about 1 GPa, and aged them: it put a vacancy (neutral, and +2) or a proton at each O, or a hydride beside each metal atom, relaxed, undid that and relaxed again, and kept any form that was over 0.04 eV lower with no O–O or metal–metal bond. A wider search can still find lower ones. A sputtered or ALD film isn't made so, and its structure may differ.", "known_errors": "Against PySCF's r²SCAN with all electrons in 11 small molecules, the gradients at In, Ga and Zn were on average 10 to 12% too small with the usual potentials, and 2 to 4% with semicore ones, which free the next s and p shells. With either they were about 4% too small at O, and 3% too large at H. In four cells of amorphous InGaZnO₄, semicore potentials raised In's by 10%, Ga's by 9% and Zn's by 4%. No value here is corrected for that. In five defects' cells with the usual potentials, a cutoff of 600 eV or four k-points moved an element's in r²SCAN by under 1% on average. No larger cell was tried, and no second code has repeated a film.", "lab_check": "Against seven measured couplings of Zn, Ga and O in crystalline oxides and hydroxides, r²SCAN's median miss was 20%, which misses our bar of 15%, LAK's 20% and HSE06's 18%. r²SCAN's were 20 to 26% too small at three Ga, 43% at the one Zn, and up to 17% too large at three O. With semicore potentials, which we tried afterwards, its median miss was 18%. We found none at In or H, or in a film.", "series": "Quadrupole couplings: pairs of H in oxygen vacancies in amorphous InGaZnO₄ (cooled at 3 K/ps)", "cell": {"name": "cell 4, site 88", "atoms_with_no_defect": "In24 Ga24 Zn24 O96", "side_Å": 12.76, "film's_density_g/cm³": 5.88}, "charge": "0", "hydrogen_is": "two H on metals", "metals_about_the_vacant_site_in_the_perfect_film": "In2Ga", "atoms_within_4_Å_of_the_defect_or_described_below,_by_their_numbers_in_this_cell,_xyz_in_Å": "the vacant site: 1.78 -0.02 -1.94; H 167: 0.00 0.00 0.00; H 168: 1.90 0.28 -1.99; Zn 62: -0.34 -1.48 -0.19; Ga 47: 1.97 1.57 -0.95; In 2: 1.80 0.18 -3.96; In 20: 3.24 -1.99 -1.62; O 137: -1.05 0.08 2.40; O 84: 0.39 2.35 -1.36; O 122: 3.43 -1.17 -3.63; O 129: 2.21 1.36 0.84; O 103: 4.23 -0.43 -0.61; O 133: 2.07 -1.94 0.28; O 118: 3.50 1.55 -4.00; Ga 30: -0.98 2.74 -0.14; O 135: -1.44 0.52 -2.49; O 165: -2.49 1.60 0.05; Ga 40: -2.73 0.31 -1.19; O 96: 3.37 2.82 -1.36; O 125: -2.69 -1.31 -0.32; O 99: -0.55 -2.23 -2.04; In 6: 0.57 1.40 2.71; O 152: 0.20 -1.15 -4.60; O 128: 0.40 1.70 -4.65; O 88: -0.47 2.95 1.58; Ga 33: -1.15 -1.04 -3.38; O 119: -0.47 -3.41 0.42; Zn 51: -2.67 1.15 1.92; In 4: 3.23 -0.50 1.29; O 109: 2.02 -0.14 3.08; In 19: 5.17 0.21 -3.75; O 132: 2.27 -3.72 -2.18; Ga 34: 3.37 3.34 -3.61; Ga 32: 1.26 -3.38 1.12; In 11: -1.00 2.54 -3.10", "nuclei": [{"nucleus": "²H of atom 167", "is": "an H on metal", "neighbours_(and_how_many_O_each_metal_has)": "Zn at 1.53 Å (4 O); nearest O at 2.62 and 2.73 Å", "C_Q_MHz": {"r²SCAN": 0.077, "LAK": 0.08, "HSE06": 0.077}, "η": {"r²SCAN": 0.06, "LAK": 0.06, "HSE06": 0.06}}, {"nucleus": "²H of atom 168", "is": "an H on metal", "neighbours_(and_how_many_O_each_metal_has)": "Ga at 1.66 Å (3 O), In at 1.98 Å (5 O); nearest O at 2.63 and 2.69 Å", "C_Q_MHz": {"r²SCAN": 0.068, "LAK": 0.071, "HSE06": 0.071}, "η": {"r²SCAN": 0.32, "LAK": 0.32, "HSE06": 0.33}}, {"nucleus": "¹⁷O of atom 137", "is": "the most changed O within 4 Å", "neighbours_(and_how_many_O_each_metal_has)": "Zn at 2.00 Å (4 O), In at 2.02 Å (5 O), In at 2.11 Å (6 O)", "from_the_defect_Å": 2.62, "in_the_perfect_film": "Zn at 2.00 Å (5 O), In at 2.06 Å (5 O), In at 2.20 Å (6 O)", "moved_from_there_Å": 0.88, "in_the_perfect_film_in_r²SCAN": {"C_Q_MHz": 5.96, "η": 0.23}, "C_Q_MHz": {"r²SCAN": 5.83, "LAK": 5.47, "HSE06": 6.04}, "η": {"r²SCAN": 0.53, "LAK": 0.53, "HSE06": 0.55}}, {"nucleus": "⁶⁷Zn of atom 62", "is": "the nearest metal to an H on metal", "neighbours": "O at 2.01, 2.02, 2.36 and 2.50 Å; H at 1.53 Å; nearest metal Ga at 2.80 Å", "from_the_defect_Å": 1.53, "in_the_perfect_film": "O at 2.00, 2.07, 2.09, 2.22 and 2.27 Å; nearest metal Ga at 2.74 Å", "moved_from_there_Å": 0.39, "in_the_perfect_film_in_r²SCAN": {"C_Q_MHz": -20.0, "η": 0.64}, "C_Q_MHz": {"r²SCAN": -40.4, "LAK": -40.8, "HSE06": -42.3}, "η": {"r²SCAN": 0.5, "LAK": 0.51, "HSE06": 0.49}}, {"nucleus": "⁷¹Ga of atom 47", "is": "the nearest metal to an H on metal", "neighbours": "O at 1.81, 1.82 and 1.92 Å; H at 1.66 Å; nearest metal Zn at 3.05 Å", "from_the_defect_Å": 1.66, "in_the_perfect_film": "O at 1.82, 1.84, 1.84 and 1.93 Å; nearest metal Zn at 3.05 Å", "moved_from_there_Å": 0.1, "in_the_perfect_film_in_r²SCAN": {"C_Q_MHz": 11.3, "η": 0.97}, "C_Q_MHz": {"r²SCAN": -17.6, "LAK": -17.8, "HSE06": -18.4}, "η": {"r²SCAN": 0.47, "LAK": 0.47, "HSE06": 0.48}}], "other_atoms_within_4_Å": {"columns": "the atom (and its neighbours), its distance from the defect in Å, C_Q in MHz in the perfect film in r²SCAN, the same here in r²SCAN, LAK and HSE06, and η here in r²SCAN", "rows": ["In 2 (5 O and 1 H, was 6 O) 1.98 -226 -149 -147 -159 0.43", "In 20 (5 O, was 6 O) 2.48 -252 -302 -301 -321 0.98", "O 84 (InGa2) 2.63 5.38 5.37 5.07 5.56 0.49", "O 122 (In4, was In4Zn) 2.63 -2.33 3.04 2.84 3.16 0.58", "O 129 (In2GaZn) 2.73 -2.27 2.98 2.78 3.14 0.88", "O 103 (In3) 2.80 4.22 3.65 3.35 3.89 0.49", "O 133 (In2GaZn) 2.85 -2.53 4.29 4.05 4.49 0.52", "O 118 (In2GaZn) 2.87 -2.50 2.39 2.25 2.50 0.90", "Ga 30 (4 O) 2.91 -25.0 23.9 24.0 -25.0 0.99", "O 135 (InGa2) 2.92 6.19 6.36 5.99 6.54 0.17", "O 165 (Ga2Zn) 2.97 5.47 4.89 4.65 5.03 0.38", "Ga 40 (4 O) 2.99 10.8 12.6 12.6 13.1 0.58", "O 96 (Ga3Zn) 3.00 -2.76 2.97 2.87 3.02 0.83", "O 125 (In2GaZn) 3.01 -2.49 3.10 2.89 3.30 0.83", "O 99 (In2GaZn) 3.07 2.10 -1.94 -1.80 -2.06 0.54", "In 6 (6 O) 3.11 110 212 212 225 0.63", "O 152 (In3Ga) 3.29 4.27 4.25 4.04 4.38 0.07", "O 128 (In3Zn) 3.37 -2.29 2.61 2.47 2.74 0.76", "O 88 (InGaZn) 3.38 5.70 5.56 5.25 5.73 0.49", "Ga 33 (4 O) 3.42 -15.0 -16.7 -16.8 -17.3 0.92", "O 119 (InGaZn) 3.46 2.87 3.45 3.22 3.63 0.79", "Zn 51 (4 O) 3.48 31.4 -20.9 -21.2 -21.5 0.95", "In 4 (6 O) 3.51 231 195 195 206 0.60", "O 109 (In2Zn2) 3.68 -1.45 -1.56 -1.46 -1.70 0.20", "In 19 (6 O) 3.72 -233 -236 -234 -249 0.85", "O 132 (In2Zn) 3.74 4.33 4.68 4.32 4.89 0.78", "Ga 34 (5 O) 3.76 17.2 19.3 19.6 19.9 0.64", "Ga 32 (4 O) 3.78 -14.8 -12.6 -12.6 -13.2 0.87", "In 11 (6 O) 3.84 155 159 158 167 0.43"]}, "run_times": ["r²SCAN ground state, with core levels and field gradients, in VASP, 2 runs (168 to 169 atoms): 397 to 926 s each on 16 vCPUs (AMD EPYC, Intel Xeon).", "LAK ground state, with core levels and field gradients, in VASP (169 atoms): 754 s on 16 vCPUs (AMD EPYC).", "HSE06 ground state, with core levels and field gradients, in VASP (169 atoms): 3,191 s on 16 vCPUs (AMD EPYC)."]}